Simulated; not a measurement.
{"formula": "Ru3PdAl4", "space_group": "Pmmm", "property": "Mössbauer parameters", "of": {"nucleus": "99Ru"}, "method": {"name": "r²SCAN", "program": "dft", "known_error": "In our tests its isomer shifts missed 11 measured ones by 0.06 mm/s on average, of a range of 1.9."}, "notes": ["The parameters are for atoms at rest. Velocities are for the γ ray of 89.4 keV. The coupling is eQVzz, for the excited level's tabulated quadrupole moment Q of +231 mb (Stone, IAEA, INDC(NDS)-0833, 2021). A site's number counts its element's sites in the structure's order.", "The isomer shift is against Ru metal, from the density at the nucleus by a straight line that is fitted to the measured shifts of 11 sites. Four of those are complex ions, which we calculated in salts of our own choice. We haven't compared this nucleus's calculated couplings with measured ones."], "values": {"sites": {"Ru1": {"isomer_shift_mm_per_s": -0.41, "quadrupole_coupling_mm_per_s": -0.05, "Vzz_1e21_V_per_m2": -0.65, "asymmetry": 0.11, "Vzz_axis": "along c"}, "Ru2": {"isomer_shift_mm_per_s": -0.46, "quadrupole_coupling_mm_per_s": -0.21, "Vzz_1e21_V_per_m2": -2.66, "asymmetry": 0.05, "Vzz_axis": "along a"}}, "mean_isomer_shift_mm_per_s": -0.44}, "structure": {"cell": {"a": 3.034, "b": 4.195, "c": 8.427}, "sites": [["Ru", "1a", 0, 0, 0], ["Ru", "2r", 0, 0.5, 0.2567], ["Pd", "1c", 0, 0, 0.5], ["Al", "1f", 0.5, 0.5, 0], ["Al", "1h", 0.5, 0.5, 0.5], ["Al", "2s", 0.5, 0, 0.2403]], "relaxed_in": "r²SCAN", "starting_structure": "a calculated one from the Alexandria database"}, "ground_state": {"method": "r²SCAN", "program": "dft", "energy_above_hull_meV_per_atom": 5, "magnetic_order": "none"}, "notes_on_the_results": {"notes": ["By Löwdin's projections, Ru1's d orbitals hold 7.66 electrons, and dxy + dx²−y² − (dxz + dyz)/2 − dz² is +0.01, with z along the axis of Vzz; Ru2's d orbitals hold 7.66 electrons, and dxy + dx²−y² − (dxz + dyz)/2 − dz² is +0.02, with z along the axis of Vzz. These counts move charge from anions to cations, so they compare only between sites with like neighbours, and to about 0.03 electron. A positive imbalance makes Vzz more positive, but uneven p orbitals, which aren't counted, often outweigh it."]}, "run_times": {"this_property": ["r²SCAN single point with electric field gradients, 2 runs (8 atoms): 9 s (1,650 k-points) and 20 s (3,528 k-points) on 16 vCPUs (AMD EPYC).", "r²SCAN single point (8 atoms, 800 k-points): 24 s on 4 vCPUs (AMD EPYC).", "Together these used 9.3 vCPU-minutes."]}}